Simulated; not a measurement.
{"formula": "Tl4CrI6", "space_group": "Cccm", "property": "magnetic ground state among collinear orders", "method": {"name": "r²SCAN+U+rVV10 (U = 1 eV on Cr)", "program": "dft", "known_error": "On oxides and halides with a U in our tests, it told rightly whether a magnet has a net moment or is an antiferromagnet in 158 of 184, missed measured ordered moments by 0.3 μB on average, and gave an order to 10 of 11 that really have none. Its competing phases and elements may have used any of our builds. Put on one zero, their energies agreed within 0.13 meV per atom in nine of ten, but about one magnetic run in fifty ended in another state."}, "notes": ["The moments are spins alone, and a site's is that within a sphere whose radius is about 0.4 of its atom's shortest bond.", "A label such as I1 counts that element's sites, in the structure's order.", "The values with spin–orbit coupling rest on a further run, with no atom moved and the spins started along c. All the others leave it out.", "In our tests on five chlorides and bromides, the gap in r²SCAN with a U was up to 1.5 eV too narrow."], "caution": "Some of these results are doubtful; see the notes after them.", "values": {"magnetic_order": "antiferromagnetic", "kind_of_order_is_decided_in_this_method": true, "net_moment_μB_per_formula_unit": 0.0, "site_moments_μB": {"Cr": [3.73, -3.73], "I1": [0.03, -0.03], "I2": [0.03, -0.03]}, "with_spin_orbit": {"sizes_of_spin_moments_μB": {"Cr": 3.74}}, "without_it_on_the_same_k_points": {"sizes_of_spin_moments_μB": {"Cr": 3.73}}, "list_of_orders": [{"order": "the ground state's order (spins opposed in half of the Cr–Cr pairs at 7.94 Å and half at 8.12 Å)", "energy_meV_per_magnetic_atom": -1.5}, {"order": "spins opposed in all of the Cr–Cr pairs at 7.94 Å and none at 8.12 Å", "energy_meV_per_magnetic_atom": -0.7}, {"order": "spins opposed in all of the Cr–Cr pairs at 7.94 Å and all at 8.12 Å", "energy_meV_per_magnetic_atom": -0.2}, {"order": "parallel spins", "energy_meV_per_magnetic_atom": 0}]}, "structure": {"cell": {"a": 12.61, "b": 13.066, "c": 9.657}, "sites": [["Tl", "8g", 0.1475, 0, 0.25], ["Tl", "8h", 0, 0.3609, 0.25], ["Cr", "4e", 0.25, 0.25, 0], ["I", "8k", 0.25, 0.25, 0.2844], ["I", "8l", 0.0375, 0.1741, 0], ["I", "8l", 0.1651, 0.4836, 0]], "relaxed_in": "r²SCAN+U+rVV10 (U = 1 eV on Cr)", "starting_structure": "a measured one from the Crystallography Open Database"}, "ground_state": {"method": "r²SCAN+U+rVV10", "program": "dft", "energy_above_hull_meV_per_atom": 0}, "notes_on_the_results": {"notes": ["By their coarse meshes of k-points, the list's energies can be several meV off.", "Spins are opposed in half of the Cr–Cr pairs at 7.94 Å and in half at 8.12 Å. The spins form alternating (111) layers, 6.6 Å apart. With its spins parallel, the net moment is 4.00 μB per formula unit, which counts the spin outside the spheres too. The spins lie 7.9 Å or more apart and hardly couple, so they would be paramagnetic at all but the lowest temperatures.", "This is the lowest state found from five collinear starts. The list's distances and energies, per Cr, are from rougher runs with fewer k-points, on the structure relaxed from parallel spins. With the full k-points, and relaxed only where that promised a gain, this state lies 1.5 meV per Cr below parallel spins. Relaxing this order promised next to no gain, so its structure is the one to which the parallel start relaxed. The list leaves out further states, from +0.1 up.", "The electrons with a U may settle in several states, and this is the lowest that a search found in this cell."]}}